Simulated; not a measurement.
{"formula": "Cu2TaF8", "space_group": "P-3m1", "property": "band gap", "method": {"name": "HSE06, without phonons or spin–orbit coupling", "program": "dft", "known_error": "In our tests HSE06 and r²SCAN disagreed on which magnets are half-metals, as on Co₂MnSi and Co₂FeSi, and we have no test of one spin's gap against measurement."}, "notes": ["HSE06 exaggerates a metal's splitting of the spins, and can make a half-metal of one that really has no such gap, or no moments.", "The calculation keeps the crystal's symmetry, so it could miss a gap that needs orbitals or charges to order, or atoms to pair.", "The remaining notes are on the crystal's structure and ground state.", "Without a U, r²SCAN can turn an insulating oxide or halide with moments into a metal.", "r²SCAN can give a metal moments that are too large, or that the real one lacks, and can choose the wrong order."], "caution": "The crystal's structure or ground state is in some doubt; see the notes after the results.", "values": {"band_gap_eV": 0.0, "gap_of_one_spin_eV": 3.9, "sizes_of_the_largest_moments_within_atomic_spheres_μB": {"Cu": 0.43}}, "structure": {"cell": {"a": 6.479, "c": 3.978}, "sites": [["Cu", "2d", "1/3", "2/3", 0.267], ["Ta", "1a", 0, 0, 0], ["F", "2d", "1/3", "2/3", 0.7659], ["F", "6i", 0.1437, 0.8563, 0.2557]], "relaxed_in": "r²SCAN", "starting_structure": "a calculated one from the Alexandria database"}, "ground_state": {"method": "r²SCAN", "program": "dft", "energy_above_hull_meV_per_atom": 131, "band_gap_eV": 0.0, "band_gap_with_spin_orbit_eV": 0.0, "magnetic_order": "ferromagnetic", "kind_of_order_is_decided_in_this_method": false}, "notes_on_the_results": {"notes": ["It is a half-metal in HSE06: the majority spin has a gap of 3.90 eV, with the Fermi level about 2.7 eV above the gap's lower edge.", "In r²SCAN it is a half-metal too.", "The remaining notes are on the crystal's structure and ground state.", "The magnetic order is undecided, since the lowest states are too close to rank with confidence.", "The Cu ions lie on a symmetry axis and, by a rough count from the net moment, may have their d level partly filled, and no run started from a Jahn–Teller distortion that alternates from ion to ion. So r²SCAN could have missed a gap that needs such a distortion, or an order of the orbitals or charges.", "The ground state's Fermi level lies about 0.6 eV above a gap of about 0.5 eV, with 1 electron between them for every 11 atoms, and about 0.5 eV below a gap of about 0.6 eV, with 1 hole between them for every 11 atoms."]}, "run_times": {"this_property": ["HSE06 single point with band energies, 3 runs (11 atoms, 144 k-points, spin-polarised): from 39 s (bands at 1 k-point) to 60 s (bands at 3 k-points) on 16 vCPUs (AMD EPYC), summing to 2.6 min.", "PBEsol+U single point, 2 runs (11 atoms, 36 k-points, spin-polarised): 7 s each on 4 vCPUs (AMD EPYC).", "PBEsol+U search for the lowest filling of the orbitals (11 atoms, 36 k-points, spin-polarised, light settings): 19 s on 4 vCPUs (AMD EPYC).", "Together these used 44 vCPU-minutes."]}}